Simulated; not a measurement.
{"formula": "Rb2TiBr6", "space_group": "Fm-3m", "property": "lattice thermal conductivity", "of": {"temperature_K": 600}, "method": {"name": "the phonons' Boltzmann equation with three-phonon, four-phonon and isotope scattering, and wave-like tunnelling between branches, on forces from r²SCAN+rVV10", "program": "The DFT code, phono3py 4.13 and FourPhonon 1.3, with our own scripts for the force constants", "known_error": "In our tests near 300 K, some in PBEsol, crystals that were too anharmonic for this method or had imaginary modes came out at 0.3 to 4 times the measured value."}, "notes": ["The crystal is taken as perfectly ordered, and any mixing of its elements on one kind of site, as in a solid solution, would usually lower the conductivity, and greatly if their masses differ widely.", "Wavevectors q are in the reciprocal axes of the conventional cell.", "The remaining notes are on the crystal's structure and ground state.", "The gap of a halide in r²SCAN+rVV10 is typically 25 to 35% too narrow, by our tests."], "caution": "Some of these results are doubtful; see the notes after them.", "values": {"conductivity_W_per_m_K": null}, "structure": {"cell": {"a": 10.394}, "sites": [["Rb", "8c", 0.25, 0.25, 0.25], ["Ti", "4a", 0, 0, 0], ["Br", "24e", 0.2416, 0, 0]], "relaxed_in": "r²SCAN+rVV10", "starting_structure": "a calculated one from the Materials Cloud three-dimensional crystals database, as copied in the data set Massive Atomic Diversity"}, "ground_state": {"method": "r²SCAN+rVV10", "program": "dft", "energy_above_hull_meV_per_atom": 0, "magnetic_order": "none"}, "notes_on_the_results": {"notes": ["The conductivity isn't settled, since in displacements as large as thermal motion's at 600 K the cubic forces are 31.1% of the harmonic ones, and we trust force constants of the lattice at rest only up to 30%. The fitted force constants give no imaginary phonon.", "Its phonons' widths are on average 27.4% of their frequencies, counting none as over 100%, where we trust this perturbation theory only up to 8%. Without four-phonon scattering, whose calculated rates are unsure once they are so high, the mean width would be 13.4%. The solution itself came to 0.26 W/(m K), as a mean over directions. That and the figures below may be far off, and count as no values. In our tests, crystals that were too anharmonic mostly came out at 0.4 to 0.9 times their measured conductivities, but CuI at 4 times. The force constants were fitted to the forces in 56 randomly displaced supercells, with Born charges found by perturbation theory with r²SCAN.", "The heat capacity is 1.32 MJ/(m³ K). In displacements as large as classical thermal motion's, the cubic forces are 31% of the harmonic ones. The strongest bonds set that figure, which says little of a loosely held atom. Over all the modes, most of which carry little heat, the phonons' widths are on average 27.4% of their frequencies, and would be 13.4% without four-phonon scattering. Four-phonon collisions make 42% of the scattering of those that carry the heat.", "Half of the heat is carried by phonons below 33 cm⁻¹, and nine tenths below 276, in a spectrum that reaches 305 and whose widest gap runs from 202 to 241. Half is carried by free paths of over 1.2 nm, in modes that hold 2.7% of the heat capacity. Half is carried by phonons that are faster than 1.5 km/s, and half by those that live longer than 0.76 ps. These medians follow whichever modes still carry the heat, so more scattering can raise them.", "By frequency, in steps of 50 cm⁻¹ from zero, the shares of the heat are 69, 4, 4, 3, 3 and 16%, with 1% above 300. By branch, counted from the lowest at each wavevector, the first 6 carry 19, 20, 15, 4, 2 and 9%, and the other 21 together 30%.", "These are the 8 modes with the largest shares of the heat on this mesh of 1,331 wavevectors, each with its number of equivalent wavevectors, its frequency, speed and lifetime, and their joint share: branch 3 at q = (1/11, 1/11, 1/11), ×8, 14 cm⁻¹, 2.8 km/s, 4.9 ps, 5.2%; branch 3 at q = (2/11, 0, 0), ×6, 14 cm⁻¹, 2.4 km/s, 6.6 ps, 3.5%; branch 1 at q = (1/11, 1/11, 1/11), ×8, 7 cm⁻¹, 1.3 km/s, 13 ps, 3.0%; branch 2 at q = (1/11, 1/11, 1/11), ×8, 7 cm⁻¹, 1.3 km/s, 13 ps, 3.0%; branch 1 at q = (3/11, 1/11, 1/11), ×24, 14 cm⁻¹, 1.6 km/s, 3.4 ps, 2.5%; branch 1 at q = (2/11, 0, 0), ×6, 10 cm⁻¹, 1.7 km/s, 6.7 ps, 1.8%; branch 2 at q = (2/11, 0, 0), ×6, 10 cm⁻¹, 1.7 km/s, 6.7 ps, 1.8%; branch 2 at q = (3/11, 1/11, 1/11), ×24, 15 cm⁻¹, 1.5 km/s, 2.7 ps, 1.7%. The modes nearest Γ also stand for the longer waves that the mesh misses, so their shares, and those of the lowest frequencies, depend on the mesh. The four-phonon rates are sampled at random, so the lifetime and share of a mode that is scattered mostly that way can be far off.", "It would be 59% higher without four-phonon scattering, the same with one isotope of each element, and 1% lower by relaxation times, which treat every collision as resisting the flow. Tunnelling between modes gives 54% of it, or 0.14 W/(m K), which is left out of the shares of the heat above. Our own correction for the longest sound waves, which phono3py's mesh samples poorly, gives 4% of the conductivity. In grains of 100 nm, whose walls scatter every phonon, it is 0.26 W/(m K), or 100% as much. Of the heat in those grains, tunnelling aside, half is carried below 34 cm⁻¹ and nine tenths below 277, and the lowest three branches carry 53%. Tunnelling isn't calculated again for the mean values without four-phonon scattering, with one isotope of each element and in grains, but is held at 0.14 W/(m K).", "By the fitted force constants, the lowest optical mode at Γ is 24 cm⁻¹, with 100% of its kinetic energy on Br; and the lowest mode of the waves that double the cell, at X, is 26 cm⁻¹, moving the atoms mostly across the wavevector, with 100% of its kinetic energy on Br. Under 40 cm⁻¹ the fit can be off by tens of cm⁻¹, and can hide a weak instability.", "At 600 K its phonons are strongly damped. Heat then also shifts their frequencies, which is left out, and can change the value by a third or more.", "A separate calculation of its harmonic spectrum, by frozen waves, found no imaginary mode at its own wavevectors."]}, "run_times": {"this_property": ["Drawing of randomly displaced supercells: 1 s on 4 vCPUs (AMD EPYC).", "r²SCAN+rVV10 single point, 60 runs: from 6 s (27 atoms, 9 k-points) to 18 s (45 atoms, 2×2×2 k-mesh) on 16 vCPUs, summing to 12 min.", "r²SCAN DFPT permittivity and Born charges with their ground state (9 atoms, 4×4×4 k-mesh, further k-points of its own for the field's response): 21 s on 4 vCPUs (AMD EPYC).", "phono3py and FourPhonon, phonon Boltzmann transport with three-phonon scattering and randomly sampled four-phonon processes, after a fit of force constants to given forces (9 atoms, 1,331 three-phonon q-points): 86 s on 16 vCPUs (Intel Xeon).", "Together these used 3.6 vCPU-hours."]}}